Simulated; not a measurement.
{"formula": "PbSe2O5", "space_group": "P2_1/c", "property": "relaxed structure and formation energy", "method": {"name": "r²SCAN", "program": "dft", "known_error": "On oxides and halides in our tests, it missed measured formation enthalpies by 0.07 eV per atom and volumes by 1% on average. Its competing phases and elements may have used any of our builds. Put on one zero, their energies agreed within 0.13 meV per atom in nine of ten, but about one magnetic run in fifty ended in another state."}, "notes": ["A learned potential took the relaxation's first steps, and DFT finished it. No distortion of lower symmetry was looked for, except any that an order of spins or orbitals brings, so the crystal may be unstable against one.", "The values with spin–orbit coupling rest on a further run, with no atom moved. All the others leave it out. In our tests on four compounds of Pb, formation energies lay 0.12 eV per atom below measured enthalpies on average without the coupling, and 0.03 below with it.", "The hull is built from a list of measured and predicted phases of these elements, in the same method. Most of those were relaxed by a learned potential and then loosely by DFT, which in a few left the potential's cell as it was.", "Without spin–orbit coupling, which lowers free atoms of Tl, Pb, Bi and Po, the cohesive energy is too high.", "A label such as Se1 counts that element's sites, in the structure's order.", "The formation energy is relative to fcc Pb, trigonal Se and O₂ molecules.", "Our list of phases has no other structure of this formula, so none was compared.", "The gap in r²SCAN is typically 20 to 30% too narrow, by our tests.", "With spin–orbit coupling a gap in r²SCAN is usually too narrow, so it needn't be nearer the real one than the gap without."], "caution": "Some of these results are doubtful; see the notes after them.", "structure": {"cell": {"a": 4.594, "b": 9.542, "c": 12.576, "beta": 110.76}, "sites": [["Pb", "4e", 0.0373, 0.0422, 0.3467], ["Se", "4e", 0.3602, 0.6459, 0.5819], ["Se", "4e", 0.4048, 0.248, 0.6121], ["O", "4e", 0.2135, 0.7243, 0.8498], ["O", "4e", 0.2552, 0.0899, 0.556], ["O", "4e", 0.32, 0.16, 0.9751], ["O", "4e", 0.3846, 0.6928, 0.1359], ["O", "4e", 0.4549, 0.0448, 0.8071]], "relaxed_in": "r²SCAN", "before_relaxation": {"source": "a measured one from the Crystallography Open Database", "space_group": "P2_1/c", "cell": {"a": 4.515, "b": 9.503, "c": 12.44, "beta": 110.95}, "sites": [["Pb", "4e", 0.0502, 0.0431, 0.3456], ["Se", "4e", 0.3544, 0.6455, 0.5806], ["Se", "4e", 0.4066, 0.2497, 0.6128], ["O", "4e", 0.2052, 0.732, 0.8462], ["O", "4e", 0.2699, 0.09, 0.5579], ["O", "4e", 0.3215, 0.157, 0.9765], ["O", "4e", 0.3784, 0.693, 0.1354], ["O", "4e", 0.4636, 0.043, 0.8076]]}}, "values": {"formation_energy_eV_per_atom": -0.983, "energy_above_hull_meV_per_atom": 0, "cohesive_energy_eV_per_atom": 3.74, "band_gap_eV": 3.68, "gap_is_direct": false, "least_direct_gap_eV": 3.73, "density_g_per_cm3": 5.74, "volume_Å3_per_atom": 16.11, "magnetic_order": "none", "formation_energy_with_spin_orbit_eV_per_atom": -0.936, "band_gap_with_spin_orbit_eV": 3.56, "least_direct_gap_with_spin_orbit_eV": 3.6, "dimensions_of_bonding": 3, "is_polar": false, "nearest_neighbours_Å": {"Se–O": 1.66, "Pb–O": 2.46}, "neighbours": {"Pb": "6 O at 2.46 to 2.96 Å [3 more O at 3.22 to 3.30 Å]", "Se1 and Se2": "3 O at 1.66 to 1.85 Å", "O1 and O5": "1 Se at 1.66 Å and 1 Pb at 2.54 to 2.66 Å (Se–O–Pb 115 to 152°)", "O2": "1 Se at 1.70 Å and 2 Pb at 2.46 and 2.50 Å", "O3": "2 Se at 1.85 Å (117° apart)", "O4": "1 Se at 1.67 Å and 2 Pb at 2.48 and 2.96 Å"}, "lowest_mixture_of_other_formulas": [{"formula": "PbSeO3", "space_group": "P2_1/m", "share_of_atoms": 0.625, "formation_energy_eV_per_atom": -1.117, "structure_is_from": "the Materials Project"}, {"formula": "SeO2", "space_group": "P4_2/mbc", "share_of_atoms": 0.375, "formation_energy_eV_per_atom": -0.705, "structure_is_from": "the Materials Project"}], "energy_above_that_mixture_meV_per_atom": -20}, "measured": ["Measured at 295 K: a = 4.515 Å, b = 9.503 Å, c = 12.440 Å and β = 110.95° (Koskenlinna and Valkonen, Acta Crystallographica C, 1995; COD 2002901). The relaxed volume is 3.4% larger. In the measured cell, the relaxed fractional coordinates put every atom within 0.09 Å of its measured place.", "Measured on PbSe2O5 (monoclinic): density 5.93 g/cm³ (X-ray diffraction).", "Measured: volume 15.58 Å³/atom (295 K, diffraction)."], "notes_on_the_results": {"notes": ["Through its 6 O, Pb shares an edge with 1 Pb, and corners with 2 Pb (Pb–O–Pb 115°) and 6 Se. Through its 3 O, each Se shares corners with 3 Pb and 1 Se (Se–O–Se 117°).", "The relaxed crystal is itself among the listed phases, one from the Materials Project, and the Materials Project or the COD lists a sample in its space group.", "No moments survive from a start with parallel spins.", "The band gap is indirect, from a point near k = (0.42, 0, −0.41) to a point near k = (0.45, 0, −0.89). At their nearest, the two edges' k-points lie 0.24 Å⁻¹ apart. The least direct gap lies at a point near k = (0.45, 0, −0.78). Here k is in the reciprocal axes of the conventional cell.", "Its band edges weren't searched for again with spin–orbit coupling, so its gap with that may be too wide."]}, "run_times": {"relaxation_and_ground_state": ["The learned potential PET-MAD, first guess at the structure, which DFT may not use (32 atoms): 11 s on 4 vCPUs (Intel Xeon).", "r²SCAN single point, 2 runs (32 atoms): 11 s (20 k-points, spin-polarised) and 17 s (72 k-points) on 16 vCPUs (AMD EPYC).", "r²SCAN single point (32 atoms, 12 k-points): 16 s on 4 vCPUs (AMD EPYC).", "r²SCAN relaxation (32 atoms, 20 k-points, 7 steps): 23 s on 16 vCPUs (AMD EPYC).", "r²SCAN single point with band energies, 4 runs (32 atoms, 20 k-points): from 9 s (bands at 10 k-points) to 29 s (bands at 71 k-points) on 16 vCPUs (AMD EPYC), summing to 63 s.", "r²SCAN+SOC single point with band energies (32 atoms, 12 k-points, bands at 15 k-points): 32 s on 16 vCPUs (AMD EPYC).", "Together these used 41 vCPU-minutes."]}}